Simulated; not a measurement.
{"formula": "HfAu3", "space_group": "Pmmn", "property": "surface energy and work function", "of": {"face": "(0 1 0)", "terminations": ["2 Au, with HfAu at 1.52 Å beneath it as cut", "HfAu, with 2 Au at 1.51 Å beneath it as cut"]}, "method": {"name": "r²SCAN on a slab", "program": "dft", "known_error": "In our r²SCAN tests, work functions were 0.2 eV too low on average and up to 0.7 (37 faces of 16 crystals), and five elements' mean surface energies within 21% of measurement; compounds' are untested."}, "notes": ["The surface stress is rough: in our test on one face of a metal, it went from 0.8 to 1.9 N/m with the mesh and the thickness.", "The cut breaks 25.3 Au–Au (2.85 to 3.06 Å) and 25.3 Hf–Au (2.88 to 3.03 Å) bonds per nm², for the two new faces together.", "The slab's two sides differ, so its energy and stress are their means, and any pair of numbers is in the order of the terminations.", "The slab is bare and stoichiometric. A learned potential (PET-OMat) chose its cut and starting positions, from which r²SCAN relaxed it, with its middle held. A reconstruction may have been missed, and no other thickness was tried.", "The values leave out spin–orbit coupling."], "values": {"mean_surface_energy_J_per_m2": 1.55, "work_function_eV": [5.01, 3.8], "mean_tensile_surface_stress_averaged_over_directions_N_per_m": 0.7, "outer_atoms_move_out_from_slab_middle_A": [{"Au": -0.07}, {"Hf": -0.3, "Au": -0.02}]}, "structure": {"origin_choice": 2, "cell": {"a": 4.825, "b": 6.06, "c": 4.915}, "sites": [["Hf", "2a", 0.25, 0.25, 0.1605], ["Au", "2b", 0.25, 0.75, 0.1558], ["Au", "4e", 0.25, 0.5021, 0.6633]], "relaxed_in": "r²SCAN", "starting_structure": "a calculated one from the Materials Project", "slab": {"atoms": 24, "thickness_A": 18.2, "surface_cell": {"a": 4.82, "b": 4.91, "gamma": 90.0}}}, "ground_state": {"method": "r²SCAN", "program": "dft", "energy_above_hull_meV_per_atom": 0, "magnetic_order": "none"}, "notes_on_the_results": {"notes": ["Another cut of this face gives 1.4 J/m²."]}, "run_times": {"this_property": ["The learned potential PET-OMat, first guess at the structure, which DFT may not use (8 atoms): 8 s on 4 vCPUs (Intel Xeon).", "The learned potential PET-OMat, screening and relaxations of candidate slabs, 3 runs (at most 112 atoms): from 35 s (1 face) to 2.5 min (13 faces) on 16 vCPUs (AMD EPYC), summing to 3.8 min.", "r²SCAN relaxation in a fixed cell (32 atoms, 32 k-points, cell with vacuum, 5 steps): 3.2 min on 16 vCPUs (AMD EPYC).", "r²SCAN single point, 3 runs: from 46 s (8 atoms, 1,512 k-points) to 7.3 min (32 atoms, 60 k-points, cell with vacuum) on 4 vCPUs (AMD EPYC), summing to 9.1 min.", "r²SCAN relaxation in a fixed cell, 2 runs (cell with vacuum): 37 s (24 atoms, 64 k-points, 5 steps) and 2.0 min (48 atoms, 32 k-points, 6 steps) on 16 vCPUs.", "r²SCAN relaxation in a fixed cell (24 atoms, 48 k-points, cell with vacuum, 4 steps): 7.8 min on 4 vCPUs (AMD EPYC 7571).", "r²SCAN single point, 4 runs: from 29 s (8 atoms, 1,452 k-points) to 2.4 min (48 atoms, 72 k-points, cell with vacuum) on 16 vCPUs (Intel Xeon), summing to 5.0 min.", "r²SCAN single point (24 atoms, 108 k-points, cell with vacuum): 3.0 min on 4 vCPUs (Intel Xeon Platinum 8175M).", "Together these used 5.2 vCPU-hours.", "These runs were for 4 cuts of its faces together."]}}